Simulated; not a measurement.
{"formula": "Na2InGaF6", "space_group": "R3", "property": "electric field gradients and quadrupole couplings", "method": {"name": "r²SCAN", "program": "dft", "known_error": "In our tests on 74 crystals, 83 quadrupole couplings of various elements lay typically 10% from the measured ones, and within 25% four times in five, though small ones can be far off."}, "notes": ["The gradients are for atoms at rest. Vzz is the tensor's principal value of largest size. A coupling is the size of eQVzz/h, for the isotope's tabulated quadrupole moment Q (Stone, IAEA, INDC(NDS)-0833, 2021). A site's number counts its element's sites in the structure's order.", "Spin–orbit coupling is left out, which can move the gradients at and beside In. In our tests it moved some heavy elements' by next to nothing, and Bi's in Bi₂Se₃ by over half.", "The remaining notes are on the crystal's structure and ground state.", "The gap of a halide in r²SCAN is typically 25 to 35% too narrow, by our tests."], "values": {"sites": {"Na1": {"Vzz_1e21_V_per_m2": 0.63, "asymmetry": 0.0, "isotope": "23Na", "quadrupole_coupling_size_MHz": 1.58, "highest_NQR_line_MHz": 0.789}, "Na2": {"Vzz_1e21_V_per_m2": -0.31, "asymmetry": 0.0, "isotope": "23Na", "quadrupole_coupling_size_MHz": 0.775, "highest_NQR_line_MHz": 0.388}, "In": {"Vzz_1e21_V_per_m2": 3.3, "asymmetry": 0.0, "isotope": "115In", "quadrupole_coupling_size_MHz": 61.7, "highest_NQR_line_MHz": 10.3}, "Ga": {"Vzz_1e21_V_per_m2": 0.87, "asymmetry": 0.0, "Vzz_axis": "along c", "isotope": "69Ga", "quadrupole_coupling_size_MHz": 3.58, "highest_NQR_line_MHz": 1.79}, "F1": {"Vzz_1e21_V_per_m2": 6.76, "asymmetry": 0.1}, "F2": {"Vzz_1e21_V_per_m2": 9.15, "asymmetry": 0.13}}}, "structure": {"cell": {"a": 5.675, "c": 15.965}, "sites": [["Na", "3a", 0, 0, 0], ["Na", "3a", 0, 0, 0.4702], ["In", "3a", 0, 0, 0.2105], ["Ga", "3a", 0, 0, 0.6693], ["F", "9b", 0.0522, 0.7648, 0.5932], ["F", "9b", 0.0647, 0.3684, 0.3958]], "relaxed_in": "r²SCAN", "starting_structure": "a calculated one from the Alexandria database"}, "ground_state": {"method": "r²SCAN", "program": "dft", "energy_above_hull_meV_per_atom": 60, "magnetic_order": "none"}, "notes_on_the_results": {"notes": ["By Löwdin's projections, Ga's p orbital along the axis of Vzz holds 0.37 electrons, and the two across it 0.38 each on average. These counts move charge from anions to cations, so they compare only between sites with like neighbours, and to about 0.03 electron. In our tests an imbalance of under 0.2 electron followed the gradient poorly."]}, "run_times": {"this_property": ["r²SCAN single point with electric field gradients (10 atoms, 320 k-points): 17 s on 4 vCPUs (Intel Xeon).", "r²SCAN single point (10 atoms, 320 k-points): 19 s on 4 vCPUs (Intel Xeon).", "Together these used 2.4 vCPU-minutes."]}}